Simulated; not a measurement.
{"formula": "Eu3VO5(OH)3", "space_group": "P2_1/m", "property": "Mössbauer parameters", "of": {"nucleus": "151Eu"}, "method": {"name": "r²SCAN", "program": "dft", "known_error": "In our tests its isomer shifts missed 26 measured ones by 1.3 mm/s on average, of a range of 14."}, "notes": ["The parameters are for atoms at rest. Velocities are for the γ ray of 21.54 keV. The coupling is eQVzz, for the ground level's tabulated quadrupole moment Q of +903 mb (Stone, IAEA, INDC(NDS)-0833, 2021). A site's number counts its element's sites in the structure's order.", "The isomer shift is against EuF₃, from the density at the nucleus by a straight line that is fitted to the measured shifts of 26 sites. It spreads the shifts of Eu(II) about half as widely again as they are measured. For Eu(III) it has held only in oxides and a fluoride. Beside Cl and Br, r²SCAN left that ion partly divalent, and its shift 4 mm/s too low. We haven't compared this nucleus's calculated couplings with measured ones.", "Spin–orbit coupling is left out, which can move the gradients at and beside Eu. In our tests it moved some heavy elements' by next to nothing, and Bi's in Bi₂Se₃ by over half.", "The gradients are those of the magnetic state, whose order, uneven filling of the orbitals or slight distortion can give a site a gradient or an asymmetry that the structure's symmetry forbids.", "In a metal, Eu that is really trivalent or of intermediate valence can come out too nearly divalent, with a shift that is several mm/s too low.", "The remaining notes are on the crystal's structure and ground state.", "r²SCAN can make the volume of a compound of divalent Eu 5% too small. It also binds trivalent Eu too weakly, by about 0.6 eV for each Eu atom beyond its usual error, in our test against measurement.", "r²SCAN can choose the wrong magnetic order in a metal."], "caution": "The crystal's structure or ground state is in some doubt; see the notes after the results.", "values": {"sites": {"Eu1": {"isomer_shift_mm_per_s": -4.1, "quadrupole_coupling_mm_per_s": null}, "Eu2": {"isomer_shift_mm_per_s": -2.6, "quadrupole_coupling_mm_per_s": null}}, "mean_isomer_shift_mm_per_s": -3.1}, "structure": {"cell": {"a": 5.58, "b": 10.429, "c": 6.199, "beta": 105.06}, "sites": [["Eu", "2e", 0.2307, 0.25, 0.1953], ["Eu", "4f", 0.3179, 0.0455, 0.7042], ["V", "2e", 0.8128, 0.25, 0.5185], ["O", "2e", 0.4611, 0.25, 0.9072], ["O", "2e", 0.9476, 0.25, 0.7951], ["O", "4f", 0.014, 0.6291, 0.5983], ["O", "4f", 0.2672, 0.0214, 0.0686], ["O", "4f", 0.4445, 0.6333, 0.5361], ["H", "2e", 0.6368, 0.25, 0.9174], ["H", "4f", 0.1516, 0.5403, 0.0987]], "relaxed_in": "r²SCAN", "starting_structure": "a guess, made by putting other elements into another crystal's structure, and relaxing or resizing it with learned potentials"}, "ground_state": {"method": "r²SCAN", "program": "dft", "energy_above_hull_meV_per_atom": 0, "magnetic_order": "ferromagnetic", "kind_of_order_is_decided_in_this_method": false}, "notes_on_the_results": {"notes": ["At Eu1 the calculation gives a quadrupole coupling eQVzz of +14.89 mm/s, from Vzz = +11.8 at 34° to its shortest bond (to O) and η = 0.33, with Vzz in 10²¹ V/m².", "At Eu2 the calculation gives a quadrupole coupling eQVzz of −13.72 mm/s, from Vzz = −10.9 at 50° to its shortest bond (to O) and η = 0.64, with Vzz in 10²¹ V/m².", "No quadrupole coupling is given as a value, since the f shell isn't half full, and this calculation can't be relied on for which of its orbitals are filled.", "No hyperfine field is given, since in our tests at Eu and Gd its contact part was 3 to 8 times the whole measured field.", "The remaining notes are on the crystal's structure and ground state.", "Its Eu has a moment of about 6 μB, which marks it as trivalent, or nearly so. The real trivalent ion has no moment in its ground state, since its orbital moment, which is left out here, cancels its spin. r²SCAN also puts its one empty majority-spin 4f level at or just above the Fermi level, which closes any real gap or makes it far too narrow.", "The magnetic order is undecided, since the lowest states are too close to rank with confidence.", "The ground state's Fermi level lies less than 0.1 eV above a gap of about 0.4 eV, with 2 electrons between them for every 30 atoms, and about 0.1 eV below a gap of about 0.8 eV, with 4 holes between them for every 30 atoms. r²SCAN puts europium's filled 4f states too high, which often closes a gap, and then makes its magnetic order unreliable. In that functional the crystal's electrons nearly fill whole bands, so the real one may well be a semiconductor."]}, "run_times": {"this_property": ["r²SCAN single point with electric field gradients, 2 runs (30 atoms, spin-polarised): 3.2 min (168 k-points) and 5.8 min (280 k-points) on 16 vCPUs (Intel Xeon)."]}}